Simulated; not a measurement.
{"formula": "Zn3InGaO6", "space_group": "R3m", "property": "spin–orbit splittings at the band edges", "method": {"name": "r²SCAN with spin–orbit coupling", "program": "dft", "known_error": "In our tests on 11 semiconductors with no atom heavier than tellurium, r²SCAN's split-off energies were typically 5% under the measured ones (in Carrier and Wei, arXiv:cond-mat/0403409), while its gaps are usually too narrow, and its spin splittings have had only one test against measurement (Sakano et al., arXiv:1205.3005)."}, "notes": ["The bands, and so the gap, were made self-consistent with spin–orbit coupling, with no atom moved.", "The remaining notes are on the crystal's structure and ground state.", "The gap of an oxide of Zn, Cd, In or tetravalent Sn in r²SCAN is often half the real one."], "values": {"r²SCAN_gap_without_the_coupling_eV": 1.56, "r²SCAN_gap_with_the_coupling_eV": 1.54, "valence_top_at": "Γ", "conduction_bottom_at": "Γ", "valence_spin_splitting_meV": 0, "valence_spin_splitting_coefficient_α_eV_Å": "under 0.05", "conduction_spin_splitting_meV": 0, "conduction_spin_splitting_coefficient_α_eV_Å": "under 0.05"}, "measured": ["Measured on InGaZn3O6 (amorphous): optical gap 2.95 eV (298 K, nominal target composition, film Zn content differs, Tauc plot)."], "structure": {"cell": {"a": 3.288, "c": 41.391}, "sites": [["Zn", "3a", 0, 0, 0], ["Zn", "3a", 0, 0, 0.1243], ["Zn", "3a", 0, 0, 0.5197], ["In", "3a", 0, 0, 0.2599], ["Ga", "3a", 0, 0, 0.3955], ["O", "3a", 0, 0, 0.0624], ["O", "3a", 0, 0, 0.1719], ["O", "3a", 0, 0, 0.3481], ["O", "3a", 0, 0, 0.4431], ["O", "3a", 0, 0, 0.5671], ["O", "3a", 0, 0, 0.9528]], "relaxed_in": "r²SCAN", "starting_structure": "a calculated one from the Materials Project"}, "ground_state": {"method": "r²SCAN", "program": "dft", "energy_above_hull_meV_per_atom": 14, "magnetic_order": "none"}, "notes_on_the_results": {"notes": ["Without the coupling, neither edge is a threefold level that lies clear of the other bands, so no split-off energy is given.", "Spins at the valence edge: the band's two branches lie within 1 meV of each other. Near Γ they have no splitting that is linear in k, or one with a coefficient under 0.05 eV Å.", "Spins at the conduction edge: the band's two branches lie within 1 meV of each other. Near Γ they have no splitting that is linear in k, or one with a coefficient under 0.05 eV Å."]}, "run_times": {"this_property": ["r²SCAN+SOC single point with band energies (11 atoms, 100 k-points, with a search for the band edges): 52 s on 16 vCPUs (Intel Xeon)."]}}